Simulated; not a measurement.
{"formula": "MgHgTe2", "space_group": "R3m", "property": "vacancy", "of": {"defect": "Te vacancy", "site": ["Te", "3a", 0, 0, 0.8747], "charge": 0}, "method": {"name": "r²SCAN+rVV10 supercell, relaxed in a fixed cell", "program": "dft", "known_error": "In 25 pure metals the vacancy's energy was 0.3 eV from the measured one on average and up to 1.1 eV off, and five vacancies other than O's in compounds with a gap were 0.2 to 1.1 eV too low; no alloy or metallic compound was checked, and of magnetic compounds only two oxides, whose O vacancies were 0.3 and 0.9 eV too high."}, "notes": ["It is in a supercell of 64 atoms that repeats every 13.0 Å.", "In the compound the chemical potential of Te is at most its element's, and wherever it is lower, the vacancy costs less by as much.", "Only the neutral defect was calculated, though in a crystal with a gap a charged one may cost less.", "An element's sites are numbered in the order in which the structure lists them.", "The values leave out spin–orbit coupling.", "The remaining notes are on the crystal's structure and ground state.", "The ground state's two gaps alone don't show whether spin–orbit coupling has inverted the bands.", "Without spin–orbit coupling, a narrow gap in r²SCAN+rVV10 of a compound of Sb, Te, Hg or Tl can be too wide as well as too narrow.", "With spin–orbit coupling a gap in r²SCAN+rVV10 is usually too narrow, unless the bands are inverted, so it needn't be nearer the real one than the gap without."], "values": {"formation_energy_with_its_atom_put_in_its_element_eV": 1.82, "the_same_with_no_atom_moved_eV": 2.77, "element_as": "trigonal Te (space group P3_121)", "change_of_net_moment_muB": 0.0}, "structure": {"cell": {"a": 4.598, "c": 22.305}, "sites": [["Mg", "3a", 0, 0, 0], ["Hg", "3a", 0, 0, 0.4982], ["Te", "3a", 0, 0, 0.371], ["Te", "3a", 0, 0, 0.8747]], "relaxed_in": "r²SCAN+rVV10", "starting_structure": "a calculated one from the Alexandria database"}, "ground_state": {"method": "r²SCAN+rVV10", "program": "dft", "energy_above_hull_meV_per_atom": 11, "magnetic_order": "none"}, "notes_on_the_results": {"notes": ["Of the sites that DFT relaxed, the cheapest is Te2. In the unrelaxed cell, electrons or holes crowd the bands, for which our own rough estimate has taken 0.45 eV off. Without such corrections, relaxing gains 1.40 eV.", "Relaxing moves the nearest atoms: 1 Mg by 0.14 Å inwards; 3 Hg by between 1.80 Å inwards and 0.61 Å outwards. The only distance that shortens by 0.4 Å or more, to under 3.6 Å, is Hg–Mg, from 4.60 to 2.91 Å.", "The crystal's gap in r²SCAN+rVV10 is 0.63 eV, and the vacancy leaves no level deep in it, and no free electrons or holes. Its filled levels lie in the valence band or near it, so any electrons that it frees lie that low, which doesn't rule out a deep donor.", "A learned potential (PET-OMat) gave DFT its first guesses. It also pushed the atoms around this vacancy to look for other minima, and the lowest that it reached in that way led DFT to the form that counts. Such a search can miss a still lower one. Also relaxed: Te2 from its first guess, 0.34 eV higher (its largest move is Hg's 0.91 Å and its shortest new contact is Hg–Hg at 3.03 Å); Te1, 0.62 eV higher (its largest move is Hg's 1.87 Å and its shortest new contact is Hg–Mg at 3.46 Å)."]}, "run_times": {"this_property": ["The learned potential PET-OMat, relaxations of a supercell with a vacancy (63 atoms, 2 defect positions): 37 s on 16 vCPUs (Intel Xeon).", "r²SCAN+rVV10 relaxation in a fixed cell, 5 runs (4 k-points): from 20 s (63 atoms, 5 steps) to 2.0 min (63 atoms, 6 steps) on 16 vCPUs, summing to 5.0 min.", "r²SCAN+rVV10 relaxation in a fixed cell (63 atoms, 4 k-points, 9 steps): 5 s on one H100 GPU.", "r²SCAN+rVV10 single point, 7 runs (63 atoms): from 34 s (4 k-points, spin-polarised) to 62 s (3×3×3 k-mesh) on 16 vCPUs, summing to 4.8 min.", "r²SCAN+rVV10 single point, 6 runs (63 atoms, 4 k-points): from 57 s (spin-polarised) to 2.4 min on 4 vCPUs, summing to 9.0 min.", "r²SCAN+rVV10 single point, 2 runs (4 atoms): 3 s (64 k-points) and 6 s (432 k-points) on 4 vCPUs.", "Together these used 3.4 vCPU-hours and 5 s of an H100.", "Its runs, timed or not, include those on the perfect crystal, but not any shared ones behind its element's energy."]}}